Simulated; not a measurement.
{"formula": "Cu2ZnSiS4", "space_group": "Pc", "property": "surface energy and band edges", "of": {"face": "(0 0 1)", "terminations": ["CuSiS2, with CuZnS2 at 1.84 Å beneath it as cut", "CuZnS2, with CuSiS2 at 1.84 Å beneath it as cut"]}, "method": {"name": "r²SCAN on a slab", "program": "dft"}, "notes": ["The cut breaks 5.1 Cu–S (2.30 to 2.33 Å), 2.6 Si–S (2.15 Å) and 2.6 Zn–S (2.32 Å) bonds per nm², for the two new faces together.", "The slab's two sides differ, so its energy and stress are their means, and any pair of numbers is in the order of the terminations.", "The slab is bare and stoichiometric. A learned potential (PET-OMat) chose its cut.", "The remaining notes are on the crystal's structure and ground state.", "r²SCAN puts Cu's and Ag's filled d levels too high, so such a compound's gap is typically 0.6 to 1.1 eV too narrow, and can close."], "caution": "Some of these results are doubtful; see the notes after them.", "values": {"mean_surface_energy_J_per_m2": null, "ionisation_energy_eV": null, "electron_affinity_eV": null}, "structure": {"cell": {"a": 6.112, "b": 6.368, "c": 9.575, "beta": 129.64}, "sites": [["Cu", "2a", 0, 0.1542, 0], ["Cu", "2a", 0.2458, 0.329, 0.7508], ["Zn", "2a", 0.747, 0.3254, 0.2467], ["Si", "2a", 0.5033, 0.1732, 0.499], ["S", "2a", 0.1566, 0.175, 0.5034], ["S", "2a", 0.3762, 0.3297, 0.2586], ["S", "2a", 0.6209, 0.1424, 0.9947], ["S", "2a", 0.8625, 0.3263, 0.7397]], "relaxed_in": "r²SCAN", "starting_structure": "a calculated one from the Materials Project", "slab": {"atoms": 48, "thickness_A": 22.1, "surface_cell": {"a": 6.11, "b": 6.37, "gamma": 90.0}}}, "ground_state": {"method": "r²SCAN", "program": "dft", "energy_above_hull_meV_per_atom": 0, "magnetic_order": "none"}, "notes_on_the_results": {"notes": ["As cut, the slab has an electric field inside, from a polar cut or from charge that passes between its sides, and it wasn't relaxed. Another termination of this face needn't have one. Such a field tilts a slab's levels, and makes its energy depend on its thickness. So its figures are unreliable, and none is given as a value."], "on_the_method": {"known_error": "None applies, since it gives no value."}}, "run_times": {"this_property": ["The learned potential PET-OMat, first guess at the structure, which DFT may not use (16 atoms): 9 s on 4 vCPUs (AMD EPYC).", "The learned potential PET-OMat, screening and relaxations of candidate slabs, 5 runs (at most 128 atoms): from 43 s (1 face) to 6.3 min (16 faces) on 16 vCPUs (AMD EPYC), summing to 11 min.", "r²SCAN relaxation in a fixed cell (32 atoms, 9 k-points, cell with vacuum, 5 steps): 57 s on 4 vCPUs (Intel Xeon 6975P-C).", "r²SCAN relaxation in a fixed cell (48 atoms, 9 k-points, cell with vacuum, 4 steps): 41 s on 16 vCPUs (Intel Xeon).", "r²SCAN single point, 7 runs: from 22 s (32 atoms, 4 k-points, cell with vacuum) to 39 s (32 atoms, 12 k-points, cell with vacuum) on 4 vCPUs, summing to 3.1 min.", "r²SCAN single point, 17 runs: from 28 s (48 atoms, 16 k-points, cell with vacuum) to 11 min (144 atoms, 27 k-points, cell with vacuum) on 16 vCPUs (AMD EPYC), summing to 46 min.", "r²SCAN single point with band energies (48 atoms, 12 k-points, bands at 20 k-points, cell with vacuum): 66 s on 16 vCPUs (AMD EPYC).", "r²SCAN single point with band energies (16 atoms, 36 k-points, bands at 1 k-point): 15 s on 4 vCPUs (AMD EPYC).", "HSE06 single point with band energies (16 atoms, 36 k-points, bands at 3 k-points): 45 s on 16 vCPUs (AMD EPYC).", "HSE06 single point (32 atoms, 4 k-points, cell with vacuum): 4.2 min on 16 vCPUs (AMD EPYC).", "Together these used 17 vCPU-hours.", "These runs were for 7 cuts of its faces together."]}}